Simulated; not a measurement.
{"formula": "NbV4W3", "space_group": "Pmmm", "property": "Bader charges", "method": {"name": "r²SCAN, with Bader's analysis of the density", "program": "our DFT code", "known_error": "In our tests on over 100 crystals, our DFT code's and VASP's mean charges of an element differed by 0.01 e in the median, and by about 0.3 e at most, in perchlorates, where our DFT code's match a calculation with all the electrons."}, "notes": ["Sites are numbered by element in the order of the structure's list, and are given only where an element's atoms differ by 0.05 e or more.", "A Bader charge is not an oxidation state: in a salt it's usually smaller, and in an alloy it also counts how the atoms share the space.", "Our own script averages the atoms' charges, and gives any maximum of the density on a bond between two like atoms of a non-metal or metalloid to those atoms.", "Electrons between the atoms, as in an electride, count as an atom's unless the density has a maximum there.", "The values leave out spin–orbit coupling."], "values": {"mean_charges_e": {"Nb": 0.13, "V": 0.62, "W": -0.86}, "charges_of_unlike_sites_e": {"V1": 0.47, "V2": 0.74, "V3": 0.62, "W1": -0.74, "W2": -0.92}, "mean_basin_volumes_Å3": {"Nb": 16.4, "V": 10.8, "W": 19.4}}, "structure": {"cell": {"a": 3.081, "b": 4.36, "c": 8.763}, "sites": [["Nb", "1a", 0, 0, 0], ["V", "1f", 0.5, 0.5, 0], ["V", "1h", 0.5, 0.5, 0.5], ["V", "2s", 0.5, 0, 0.2574], ["W", "1c", 0, 0, 0.5], ["W", "2r", 0, 0.5, 0.2518]], "relaxed_in": "r²SCAN", "starting_structure": "a calculated one from the Alexandria database"}, "ground_state": {"method": "r²SCAN", "program": "our DFT code", "energy_above_hull_meV_per_atom": 51, "magnetic_order": "none"}, "run_times": {"this_property": ["Our DFT code, r²SCAN single point with Bader charges (8 atoms, 704 k-points): 35 s on 4 vCPUs (AMD EPYC)."]}}